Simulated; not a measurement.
{"formula": "FeV2O4", "space_group": "Fd-3m", "property": "relaxed structure and ground state", "method": {"name": "PBE", "program": "dft", "in_general": "The crystal is relaxed with density functional theory in a plane-wave PAW code, using PBE, a GGA functional, with spin. DFT starts from a learned potential's guess (PET-MAD or PET-OMat) where that lies near the starting structure, and from the starting structure too where the guess goes far. A few collinear magnetic orders are tried wherever a moment survives, and the relaxation keeps the starting symmetry unless such an order lowers it. All this is at 0 K, for perfectly ordered crystals, without zero-point energy, spin–orbit coupling, a Hubbard U or long-range dispersion forces.", "caveats": ["The ground state's runs didn't search the filling of the open d or f shell, so a state of lower energy, perhaps with a gap, may have been missed."]}, "structure": {"origin_choice": 2, "cell": {"a": 8.41}, "sites": [["Fe", "8a", 0.125, 0.125, 0.125], ["V", "16d", 0.5, 0.5, 0.5], ["O", "32e", 0.2588, 0.2588, 0.2588]], "relaxed_in": "PBE", "starting_structure": "a measured one from the Crystallography Open Database", "before_relaxation": {"space_group": "Fd-3m", "origin_choice": 2, "cell": {"a": 8.453}, "sites": [["Fe", "8a", 0.125, 0.125, 0.125], ["V", "16d", 0.5, 0.5, 0.5], ["O", "32e", 0.261, 0.261, 0.261]]}}, "values": {"volume_Å3_per_atom": 10.62, "density_g_per_cm3": 4.95, "formation_energy_eV_per_atom": -1.909, "band_gap_eV": 0.0, "magnetic_order": "ferrimagnetic", "net_spin_moment_μB_per_formula_unit": 0.0, "largest_atomic_spin_moment_μB": 3.11}, "measured": ["Measured at an unlisted temperature: a = 8.453 Å (Reuter et al., Zeitschrift für anorganische und allgemeine Chemie, 1969; COD 9012329). The relaxed volume is 1.5% smaller. In the measured cell, the relaxed fractional coordinates put every atom within 0.04 Å of its measured place."], "notes_on_the_results": {"notes": ["Relaxed FeV₂O₄: space group Fd-3m, 14 atoms in the primitive cell, 10.62 Å³ per atom, 4.95 g/cm³", "Neighbours: Fe has 4 O at 1.95 Å [FeO₄ tetrahedron]. V has 6 O at 2.03 Å [VO₆ octahedron, angles 86 to 94°]. O has 1 Fe at 1.95 Å and 3 V at 2.03 Å. The shortest V–V distance is 2.97 Å, Fe–V 3.49 Å and Fe–Fe 3.64 Å.", "Formation energy: −1.909 eV per atom, from ferromagnetic bcc Fe (space group Im-3m), bcc V (space group Im-3m) and O₂ molecules.", "Magnetism: ferrimagnetic, with no net moment. Spins are parallel out to 2.97 Å, and opposed in all of the Fe–V pairs at 3.49 Å and in none of the Fe–Fe pairs at 3.64 Å. The moments within atomic spheres, whose radii are about 0.4 of each atom's shortest bond and so grow with it, are Fe 3.11, V −1.49, O 0.07 μB.", "This is the lowest state found from 20 collinear starts. On the structure relaxed from parallel spins, rougher runs with fewer k-points give the states these energies in meV per Fe or V atom, by the share of pairs that are opposed: this order (none of V–V at 2.98 Å, all of Fe–V at 3.50 Å and none of Fe–Fe at 3.65 Å), −181; half of V–V at 2.98 Å, 3/4 of Fe–V at 3.50 Å and none of Fe–Fe at 3.65 Å, −157; 2/3 of V–V at 2.98 Å, half of Fe–V at 3.50 Å and all of Fe–Fe at 3.65 Å, −139; parallel, 0. With each relaxed and with the full k-points, this state lies 188 meV per Fe or V atom below parallel spins. The list leaves out further states, from −129 up.", "Band gap (PBE): none, so it is a metal. The density of states at the Fermi level, averaged over about 0.1 eV, is 1.00 per eV per atom. Its spin polarisation is 100%, in favour of the spin of the negative moments. It is a half-metal: the spin of the positive moments has a gap of 1.66 eV, with the Fermi level 1.51 eV above the gap's lower edge."]}, "run_times": {"this_calculation": ["PBE single point, 28 runs: from 4 s (14 atoms, 5×5×5 k-mesh, spin-polarised, light settings) to 25 s (28 atoms, 64 k-points, spin-polarised, light settings) on 4 vCPUs, summing to 5.1 min.", "PBE single point, 2 runs (spin-polarised): 7 s (28 atoms, 64 k-points, light settings) and 7 s (14 atoms, 676 k-points) on 16 vCPUs (AMD EPYC).", "PBE relaxation (14 atoms, 6×6×6 k-mesh, spin-polarised, 5 steps): 14 s on 4 vCPUs (Intel Xeon).", "PBE relaxation, 3 runs (14 atoms, 7×7×7 k-mesh, spin-polarised): from 16 s (6 steps) to 22 s (5 steps) on 16 vCPUs (AMD EPYC), summing to 58 s.", "PBE single point with band energies (14 atoms, 9×9×9 k-mesh, bands at 68 k-points, spin-polarised): 15 s on 16 vCPUs (AMD EPYC).", "PBE single point with band energies (14 atoms, 9×9×9 k-mesh, bands at 2 k-points, spin-polarised): 8 s on 4 vCPUs (AMD EPYC).", "Together these used 45 vCPU-minutes."]}}